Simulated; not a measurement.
{"material": "3 layers of InSe, stacked as AbbA BccB CaaC, with added electrons or holes", "series": ["3 layers of InSe, stacked as AbbA BccB CaaC: the density of added electrons changes"], "method": "Plane-wave PAW DFT in VASP, for free-standing layers, in r²SCAN+rVV10, rev-vdW-DF2, rev-vdW-DF2 with spin–orbit coupling and LDA at 380 eV and 24×24 k-points. Each method's structures were relaxed with no field or carriers, and their atoms are held, so only the electrons respond. Electrons are added, or for a negative density taken away, with Fermi–Dirac fillings at 300 K and a truncated Coulomb interaction. So their field is the same on both sides, as between two distant, equal gates. A point is null where that field would pull the electrons out into the vacuum. Energies are the electrons' free energies. There is no magnetism, and spin–orbit coupling only where it's named, though it can decide which valleys the carriers fill. VASP's BRMIX warning comes at the first mixing, since the runs start from neutral atoms. At +0.3×10¹³ electrons/cm² the carriers can fill light pockets, so all but the energies are from 42×42 k-points. Each layer's type of structure is assumed, and it may never have been made in that form. The FFT grids are set by hand, so that compared runs share them, and VASP warns wherever one is under its accurate size.", "definitions": "A stacking's letters are its planes' sites from the bottom, with capitals for the anions and a space between layers. The potential's step is the electrostatic potential in the vacuum above less that below, and so is positive where the dipole points up. With carriers, each side's sloping potential is carried on to the plane midway between the outermost atoms. Each list runs over the stated points.", "known_errors": ["Against measurements, r²SCAN+rVV10's mean absolute error, as a share of their mean, is 38% for the steps of MoS₂'s and WSe₂'s bilayers with up to 5×10¹² carriers/cm² (Deb et al., arXiv:2206.12215; 9 values, mostly too high; 82% in changes between like cases, with 8 of 13 the right way; mark missed). The marks are our own, and were set beforehand. In rev-vdW-DF2 with spin–orbit coupling the error is 52%, with 13 of those changes the right way. Those devices had one gate, where this calculation has two, and their authors warn that the probe underestimates the step under a gate.", "With the atoms held, the lattice's own response is missing."], "added_electrons_1e13_per_cm2": [-3, -1, -0.3, 0, 0.3, 1, 3], "stack": {"potential's_step_mV": {"r²SCAN+rVV10": [-5.0, -2.9, -1.9, -1.4, -3.7, -7.9, -14.4], "rev-vdW-DF2": [-15.1, -15.5, -15.8, -15.9, -18.2, -22.5, -29.2], "rev-vdW-DF2 with spin–orbit coupling": [-14.9, -15.7, -16.1, -16.3, -18.6, -22.6, -29.1], "LDA": [-23.0, -24.7, -25.5, -25.8, -28.2, -32.3, -38.5]}, "carriers'_share_on_each_layer_from_the_bottom": {"r²SCAN+rVV10": [[0.29, 0.43, 0.28], [0.27, 0.47, 0.26], [0.26, 0.49, 0.25], null, [0.29, 0.4, 0.32], [0.3, 0.38, 0.32], [0.32, 0.34, 0.34]], "rev-vdW-DF2": [[0.29, 0.43, 0.29], [0.27, 0.46, 0.27], [0.26, 0.47, 0.27], null, [0.3, 0.36, 0.34], [0.31, 0.36, 0.34], [0.32, 0.34, 0.34]], "rev-vdW-DF2 with spin–orbit coupling": [[0.29, 0.42, 0.29], [0.27, 0.45, 0.27], [0.27, 0.47, 0.27], null, [0.3, 0.36, 0.34], [0.31, 0.36, 0.34], [0.32, 0.34, 0.34]], "LDA": [[0.28, 0.44, 0.28], [0.26, 0.47, 0.27], [0.26, 0.48, 0.27], null, [0.3, 0.35, 0.34], [0.31, 0.35, 0.34], [0.32, 0.34, 0.34]]}, "Fermi_level_over_the_carriers'_band_edge_meV": {"r²SCAN+rVV10": [11.0, 47.0, 81.0, null, 37.0, 128.0, 365.0], "rev-vdW-DF2": [14.0, 50.0, 83.0, null, 45.0, 145.0, 406.0], "rev-vdW-DF2 with spin–orbit coupling": [9.0, 45.0, 78.0, null, 46.0, 147.0, 409.0], "LDA": [15.0, 51.0, 84.0, null, 48.0, 155.0, 431.0]}}, "r²SCAN+rVV10_structure_of_the_stack": {"cell_A": [[3.4685, -2.0026, 0.0], [3.4685, 2.0026, 0.0], [0.0, 0.0, 37.0]], "fractional_positions": {"Se": "0.0000 0.0000 0.1988; 0.0000 0.0000 0.3433; 0.3333 0.3333 0.4278; 0.3333 0.3333 0.5723; 0.6667 0.6667 0.6567; 0.6667 0.6667 0.8012", "In": "0.3333 0.3333 0.2334; 0.3333 0.3333 0.3087; 0.6667 0.6667 0.4623; 0.6667 0.6667 0.5377; 0.0000 0.0000 0.6913; 0.0000 0.0000 0.7666"}}, "run_times": ["r²SCAN+rVV10 relaxation in VASP, 2 runs (4 atoms): 139 to 314 s each on 8 vCPUs (AMD EPYC, Intel Xeon).", "r²SCAN+rVV10 relaxation in VASP (12 atoms): 739 s on 16 vCPUs (AMD EPYC).", "r²SCAN+rVV10 single point with carriers in VASP, 8 runs (12 atoms): 408 to 1,464 s each on 32 vCPUs (AMD EPYC, Intel Xeon).", "rev-vdW-DF2 relaxation in VASP, 2 runs (4 to 12 atoms): 170 to 422 s each on 8 vCPUs (AMD EPYC).", "rev-vdW-DF2 single point with carriers in VASP, 8 runs (12 atoms): 208 to 629 s each on 32 vCPUs (AMD EPYC, Intel Xeon).", "rev-vdW-DF2 single point with carriers and spin–orbit coupling in VASP, 8 runs (12 atoms): 2,697 to 5,548 s each on 32 vCPUs (AMD EPYC, Intel Xeon).", "LDA relaxation in VASP, 2 runs (4 to 12 atoms): 49 to 339 s each on 8 vCPUs (AMD EPYC).", "LDA single point with carriers in VASP, 8 runs (12 atoms): 111 to 478 s each on 32 vCPUs (AMD EPYC, Intel Xeon)."]}